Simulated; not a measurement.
{"material": "amorphous Ga₀.₉La₀.₁O₁.₅ on GaN", "family": "amorphous insulators on GaN and silicon carbide", "design": {"channel": "GaN", "host": "Ga", "guest": "La", "share": 0.1, "nitrogen": 0}, "what": "one cell of amorphous Ga₀.₉La₀.₁O₁.₅", "formula": "Ga43La5O72", "method": "Quenched from the melt with the learned potential PET-MAD, which also gave the vibrations, and relaxed with its cell in r²SCAN (our DFT code). The gap with vibrations is from one snapshot, so its difference from the gap at rest is noisy. A gap is at Γ. It passes over one filled level for every 20 anions, and up to as many empty ones that are spread over fewer than ten atoms. The optical permittivity is from r²SCAN in VASP.", "check_against_measurements": {"summary": "Barriers for holes were compared with 18 photoemission values from three groups, mostly of simple oxides on GaN. A change of insulator within one group's values was 0.63 eV off, against 1.03 eV for predicting no change, but among the metal oxides alone it was hardly better than predicting no change. Barriers for electrons failed the same check (1.6 eV off, no better than no change), and oxynitrides, the interface's own dipole and the other properties are unchecked.", "properties": {"barrier for holes": {"bar": "missed, with an error in a change of 0.63 eV, where 0.5 was allowed and predicting no change gives 1.03", "least_change_taken_as_resolved": "0.65 eV"}}, "failed": {"barrier for electrons": "an error in a change of 1.63 eV, against a bar of 0.50 and 1.60 for predicting no change"}}, "known_limit": "Against 12 measured cases on GaN and SiC, ten of this method's conduction edges were within about 0.8 eV, as often high as low. MgO's was about 3 eV too low, and that of an oxide of Al and Ti 1.5 eV too high. So a change in the barrier for electrons between insulators was no better than predicting none.", "caveats": ["By our own rule, a cell is partly crystallised if its cations' strongest Bragg peak is over half a perfect crystal's. Glassy ones have 0.15 to 0.4 of it, and some lie between.", "The hybrid's gaps of these glasses can miss those of real films by about 2 eV either way. Silica's is 9.9 eV against a measured 8.9 (Afanas'ev and Stesmans, 2000), and MgO's barriers on GaN are 2.3 eV for holes and 0.1 for electrons, against a measured 1.2 and 2.8 (Supardan and colleagues, 2019)."], "quench_ps": 14.7, "partly_crystallised": false, "density_g_cm3": 5.132, "optical_permittivity_zz": 3.428, "gap_ev": {"r2scan": 2.918, "hse06": 4.055, "dielectric_dependent_pbe0": 5.21, "dielectric_dependent_pbe0_with_vibrations": 4.909}, "cations": {"Ga": {"anions_around": 4.395, "median_bond_angstrom": 1.884}, "La": {"anions_around": 7.4, "median_bond_angstrom": 2.529}}, "largest_force_left_ev_angstrom": 0.03, "structure_from_learned_potential": {"lattice_angstrom": [[11.619, 0.0, 0.0], [0.0, 11.619, 0.0], [0.0, 0.0, 11.619]], "sites_fractional": [["O", 0.5548, 0.8079, 0.9283], ["Ga", 0.1029, 0.6723, 0.0294], ["Ga", 0.8535, 0.0303, 0.9913], ["Ga", 0.7256, 0.5182, 0.4234], ["Ga", 0.5494, 0.6966, 0.5502], ["O", 0.7034, 0.7729, 0.5768], ["O", 0.8416, 0.2736, 0.7335], ["O", 0.2603, 0.9566, 0.6165], ["O", 0.1107, 0.1022, 0.2463], ["Ga", 0.2462, 0.7807, 0.8593], ["O", 0.0149, 0.4999, 0.3803], ["Ga", 0.8525, 0.2882, 0.0838], ["O", 0.9833, 0.4882, 0.7169], ["O", 0.954, 0.2392, 0.3426], ["Ga", 0.0102, 0.5101, 0.5515], ["Ga", 0.6071, 0.396, 0.227], ["O", 0.6113, 0.2398, 0.6343], ["Ga", 0.5044, 0.2254, 0.992], ["O", 0.7102, 0.6207, 0.9248], ["Ga", 0.4923, 0.6974, 0.8378], ["O", 0.4965, 0.7281, 0.2524], ["O", 0.5726, 0.6368, 0.7048], ["O", 0.4478, 0.3955, 0.6846], ["O", 0.4504, 0.436, 0.2886], ["O", 0.2617, 0.9385, 0.8704], ["O", 0.7746, 0.3355, 0.2072], ["Ga", 0.5115, 0.1501, 0.2498], ["O", 0.4072, 0.622, 0.4984], ["Ga", 0.2511, 0.6242, 0.4766], ["O", 0.9005, 0.9786, 0.1332], ["O", 0.2801, 0.5916, 0.3184], ["O", 0.3007, 0.4435, 0.0721], ["Ga", 0.3959, 0.9008, 0.6754], ["O", 0.3482, 0.1994, 0.217], ["O", 0.8174, 0.7858, 0.8253], ["O", 0.534, 0.9639, 0.741], ["O", 0.5535, 0.2653, 0.136], ["O", 0.8891, 0.5443, 0.1294], ["Ga", 0.1934, 0.2077, 0.1578], ["Ga", 0.6645, 0.7041, 0.2567], ["O", 0.6409, 0.5456, 0.1734], ["O", 0.8088, 0.1798, 0.98], ["Ga", 0.5701, 0.9707, 0.8967], ["Ga", 0.4472, 0.5925, 0.3402], ["Ga", 0.6339, 0.9161, 0.6122], ["La", 0.8764, 0.8158, 0.4516], ["Ga", 0.0728, 0.7476, 0.6351], ["Ga", 0.8782, 0.9129, 0.7601], ["Ga", 0.7805, 0.2558, 0.3479], ["O", 0.4685, 0.5484, 0.8894], ["O", 0.2043, 0.1158, 0.0285], ["O", 0.0322, 0.558, 0.9399], ["O", 0.0244, 0.8029, 0.0491], ["Ga", 0.8382, 0.0931, 0.5594], ["O", 0.7165, 0.9513, 0.9539], ["O", 0.7837, 0.4803, 0.5637], ["Ga", 0.7491, 0.2924, 0.8649], ["Ga", 0.7159, 0.7804, 0.9545], ["O", 0.9487, 0.0063, 0.8657], ["O", 0.9856, 0.1185, 0.6095], ["O", 0.2364, 0.3226, 0.438], ["O", 0.6663, 0.3802, 0.3786], ["Ga", 0.4199, 0.8704, 0.245], ["Ga", 0.0106, 0.4614, 0.0638], ["O", 0.4728, 0.2129, 0.3968], ["Ga", 0.6697, 0.9936, 0.3454], ["Ga", 0.7366, 0.3354, 0.6204], ["O", 0.0985, 0.5703, 0.1584], ["O", 0.1262, 0.706, 0.777], ["O", 0.7931, 0.2346, 0.5072], ["O", 0.6006, 0.619, 0.4124], ["La", 0.1201, 0.0495, 0.7584], ["O", 0.4063, 0.3025, 0.8951], ["Ga", 0.7469, 0.5386, 0.0533], ["O", 0.3703, 0.7642, 0.7611], ["Ga", 0.5204, 0.1561, 0.535], ["Ga", 0.0775, 0.3437, 0.3784], ["O", 0.1708, 0.5369, 0.5773], ["La", 0.1383, 0.9144, 0.1981], ["La", 0.2571, 0.3482, 0.6383], ["O", 0.8058, 0.6274, 0.3406], ["O", 0.7748, 0.9878, 0.6616], ["Ga", 0.2137, 0.9086, 0.4724], ["O", 0.5231, 0.9901, 0.2592], ["Ga", 0.9986, 0.0876, 0.3619], ["Ga", 0.5433, 0.4882, 0.7595], ["O", 0.9733, 0.7608, 0.2709], ["Ga", 0.3182, 0.0122, 0.0031], ["O", 0.0725, 0.9524, 0.4107], ["Ga", 0.4943, 0.2512, 0.7487], ["O", 0.9521, 0.6618, 0.573], ["O", 0.3268, 0.9057, 0.1188], ["O", 0.7854, 0.3988, 0.9805], ["O", 0.1229, 0.245, 0.7489], ["Ga", 0.8935, 0.8211, 0.1428], ["O", 0.6148, 0.0296, 0.4975], ["O", 0.4885, 0.8441, 0.5591], ["Ga", 0.1053, 0.5428, 0.7989], ["O", 0.2409, 0.4712, 0.8091], ["O", 0.7163, 0.8449, 0.3263], ["O", 0.0079, 0.3093, 0.07], ["O", 0.7534, 0.7522, 0.113], ["Ga", 0.2354, 0.4948, 0.2001], ["O", 0.6854, 0.4221, 0.7651], ["O", 0.2933, 0.8811, 0.3411], ["Ga", 0.3425, 0.4509, 0.9265], ["O", 0.4024, 0.1632, 0.6483], ["O", 0.6068, 0.2144, 0.8668], ["Ga", 0.9515, 0.5973, 0.2694], ["O", 0.8528, 0.0221, 0.4133], ["O", 0.2497, 0.6947, 0.9866], ["O", 0.469, 0.0648, 0.9792], ["Ga", 0.9878, 0.2691, 0.67], ["O", 0.9985, 0.8844, 0.6573], ["La", 0.8037, 0.6035, 0.7363], ["Ga", 0.3551, 0.308, 0.3367], ["O", 0.172, 0.7581, 0.5113], ["O", 0.6798, 0.1404, 0.2904], ["O", 0.0332, 0.3504, 0.5412], ["O", 0.1658, 0.351, 0.2356]]}, "structure_after_r2scan": {"lattice_angstrom": [[11.478, 0.045, -0.018], [0.045, 11.739, -0.089], [-0.018, -0.089, 11.634]], "sites_fractional": [["O", 0.5529, 0.8105, 0.927], ["Ga", 0.1151, 0.6717, 0.0341], ["Ga", 0.8536, 0.0325, 0.9896], ["Ga", 0.731, 0.5196, 0.4208], ["Ga", 0.5502, 0.6964, 0.5512], ["O", 0.7059, 0.7723, 0.5827], ["O", 0.8419, 0.2673, 0.7262], ["O", 0.2588, 0.9507, 0.6168], ["O", 0.1258, 0.1112, 0.2903], ["Ga", 0.2455, 0.7824, 0.8617], ["O", 0.0102, 0.5004, 0.3796], ["Ga", 0.8529, 0.2927, 0.0759], ["O", 0.9772, 0.4966, 0.7181], ["O", 0.9515, 0.2393, 0.3446], ["Ga", 0.0002, 0.5096, 0.5526], ["Ga", 0.6111, 0.3981, 0.2227], ["O", 0.6113, 0.2391, 0.6373], ["Ga", 0.5028, 0.2268, 0.9922], ["O", 0.7053, 0.6243, 0.9219], ["Ga", 0.4917, 0.6947, 0.8415], ["O", 0.4974, 0.7276, 0.2554], ["O", 0.5699, 0.6352, 0.7037], ["O", 0.4441, 0.3933, 0.6831], ["O", 0.4563, 0.4388, 0.2914], ["O", 0.2544, 0.9396, 0.8768], ["O", 0.7753, 0.3345, 0.2017], ["Ga", 0.5167, 0.1516, 0.2512], ["O", 0.4063, 0.6233, 0.5003], ["Ga", 0.2484, 0.6169, 0.4785], ["O", 0.9056, 0.9768, 0.1274], ["O", 0.2793, 0.5872, 0.321], ["O", 0.3115, 0.4491, 0.0762], ["Ga", 0.3964, 0.8968, 0.6752], ["O", 0.3546, 0.207, 0.2239], ["O", 0.8197, 0.7872, 0.829], ["O", 0.5321, 0.9644, 0.7414], ["O", 0.5548, 0.2657, 0.1352], ["O", 0.8872, 0.5439, 0.1252], ["Ga", 0.197, 0.2026, 0.1823], ["Ga", 0.6669, 0.7042, 0.2556], ["O", 0.6404, 0.5466, 0.1694], ["O", 0.8114, 0.181, 0.974], ["Ga", 0.5671, 0.9711, 0.8971], ["Ga", 0.4485, 0.5942, 0.3422], ["Ga", 0.6338, 0.9145, 0.6133], ["La", 0.8815, 0.8159, 0.4465], ["Ga", 0.0728, 0.7448, 0.6344], ["Ga", 0.8771, 0.9108, 0.7601], ["Ga", 0.7834, 0.2577, 0.3426], ["O", 0.4662, 0.5464, 0.8853], ["O", 0.1966, 0.0972, 0.063], ["O", 0.0366, 0.5649, 0.9409], ["O", 0.0377, 0.8037, 0.0507], ["Ga", 0.8134, 0.0907, 0.5542], ["O", 0.7148, 0.9537, 0.9551], ["O", 0.7951, 0.4777, 0.5581], ["Ga", 0.7493, 0.2907, 0.8587], ["Ga", 0.7149, 0.7831, 0.9555], ["O", 0.9491, 0.0072, 0.8626], ["O", 0.9805, 0.1151, 0.5725], ["O", 0.2409, 0.3363, 0.4366], ["O", 0.6714, 0.3836, 0.3747], ["Ga", 0.4222, 0.8704, 0.2468], ["Ga", 0.0114, 0.465, 0.0571], ["O", 0.481, 0.2152, 0.4012], ["Ga", 0.6764, 0.9944, 0.3432], ["Ga", 0.7352, 0.3378, 0.6169], ["O", 0.1005, 0.5691, 0.1585], ["O", 0.128, 0.7074, 0.7758], ["O", 0.7862, 0.2346, 0.5034], ["O", 0.603, 0.6181, 0.4161], ["La", 0.1198, 0.0405, 0.7529], ["O", 0.4019, 0.3023, 0.8956], ["Ga", 0.7441, 0.5401, 0.047], ["O", 0.3714, 0.7669, 0.7635], ["Ga", 0.5206, 0.1549, 0.5383], ["Ga", 0.074, 0.3466, 0.3756], ["O", 0.1647, 0.5378, 0.5818], ["La", 0.1349, 0.9309, 0.2037], ["La", 0.2512, 0.3475, 0.6381], ["O", 0.8063, 0.6284, 0.3363], ["O", 0.7727, 0.9897, 0.6673], ["Ga", 0.212, 0.9005, 0.4722], ["O", 0.5241, 0.9917, 0.2618], ["Ga", 0.0023, 0.094, 0.4006], ["Ga", 0.5412, 0.4876, 0.7546], ["O", 0.9744, 0.7596, 0.2667], ["Ga", 0.3167, 0.0075, 0.0108], ["O", 0.0672, 0.9438, 0.4151], ["Ga", 0.4905, 0.2518, 0.7499], ["O", 0.9486, 0.6646, 0.5718], ["O", 0.328, 0.8982, 0.1197], ["O", 0.7782, 0.3987, 0.9753], ["O", 0.1167, 0.2304, 0.7344], ["Ga", 0.9, 0.8203, 0.1365], ["O", 0.6229, 0.0316, 0.5013], ["O", 0.4897, 0.844, 0.5572], ["Ga", 0.1036, 0.5478, 0.7974], ["O", 0.2335, 0.4632, 0.8118], ["O", 0.7144, 0.8432, 0.3271], ["O", 0.0081, 0.315, 0.0573], ["O", 0.7561, 0.7547, 0.1107], ["Ga", 0.2361, 0.4894, 0.2026], ["O", 0.6869, 0.4233, 0.758], ["O", 0.2941, 0.8841, 0.3416], ["Ga", 0.3401, 0.4521, 0.9277], ["O", 0.399, 0.1636, 0.648], ["O", 0.6052, 0.2157, 0.8664], ["Ga", 0.9534, 0.5977, 0.2646], ["O", 0.8447, 0.0182, 0.412], ["O", 0.2603, 0.6869, 0.9792], ["O", 0.4639, 0.0671, 0.9791], ["Ga", 0.9832, 0.2571, 0.6523], ["O", 0.9994, 0.8832, 0.658], ["La", 0.7994, 0.6109, 0.7309], ["Ga", 0.3672, 0.3147, 0.3451], ["O", 0.1713, 0.7531, 0.5103], ["O", 0.6829, 0.1402, 0.2881], ["O", 0.0339, 0.3517, 0.5396], ["O", 0.1584, 0.3517, 0.2332]]}, "run_times": ["r²SCAN and HSE06 on the channel's crystal in our DFT code (4 atoms): 11 s on 16 vCPUs (Intel Xeon).", "melt, quench and vibrations of the glass with PET-MAD, 6 runs (120 atoms): 1,755 to 3,401 s each on 4 vCPUs (AMD EPYC, Intel Xeon).", "r²SCAN relaxation of the glass in our DFT code, 6 runs (120 atoms): 153 to 1,069 s each on 16 vCPUs (AMD EPYC, Intel Xeon).", "levels of the glass in our DFT code, once with HSE06 and twice with dielectric-dependent PBE0, 6 runs (120 atoms): 466 to 1,657 s each on 16 vCPUs (AMD EPYC, Intel Xeon).", "melt and quench of the insulator on the channel with PET-MAD, 10 runs (302 atoms): 784 to 2,167 s each on 16 vCPUs (AMD EPYC, Intel Xeon).", "r²SCAN relaxation of the stack in our DFT code, 10 runs (392 atoms): 313 to 996 s each on 16 vCPUs (AMD EPYC, Intel Xeon)."]}